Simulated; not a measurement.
{"formula": "Nb2CoNi3", "space_group": "P6_3/mmc", "property": "plasma frequency and Fermi velocity", "method": {"name": "r²SCAN", "program": "The DFT code and BoltzTraP2 26.3.1", "known_error": "In our tests on 28 metals, its plasma frequencies missed the measured ones by 13% in the median and were mostly too high, most of all in the magnets Fe and FeSn, at 1.7 and 2.6 times the measured."}, "notes": ["BoltzTraP2 interpolated the bands from 1680 irreducible k-points. The sums over the Fermi surface are at 300 K, without spin–orbit coupling. The plasma frequency is Drude's, unscreened. All electrons are taken to have one mean free path λ, which isn't calculated. Correlations that make electrons heavier are left out.", "These are the figures of the magnetic order that is given, and can change much with that order.", "The remaining notes are on the crystal's structure and ground state.", "r²SCAN puts the magnetic metals Cr, Fe and Co too low in energy beside many of their compounds, so one that has been made can seem unstable, most of all where that element is among its competing phases.", "r²SCAN can give a metal moments that are too large, or that the real one lacks, and can choose the wrong order."], "structure": {"cell": {"a": 4.756, "c": 7.829}, "sites": [["Nb", "4f", "1/3", "2/3", 0.0617], ["Co", "2a", 0, 0, 0], ["Ni", "6h", 0.8317, 0.6634, 0.25]], "relaxed_in": "r²SCAN", "starting_structure": "a calculated one from the Alexandria database"}, "values": {"plasma_frequency_eV": 2.85, "rms_fermi_velocity_1e5_m_per_s": 1.78, "resistivity_times_mean_free_path_1e-16_ohm_m2": 11.8, "lowest_plasma_frequency_eV": 2.76, "highest_plasma_frequency_eV": 2.9, "resistivity_times_mean_free_path_along_best_axis_1e-16_ohm_m2": 11.5, "resistivity_times_mean_free_path_along_worst_axis_1e-16_ohm_m2": 12.4, "spin_polarisation_of_current_percent": 26}, "ground_state": {"method": "r²SCAN", "program": "dft", "energy_above_hull_meV_per_atom": 88, "magnetic_order": "ferromagnetic"}, "notes_on_the_results": {"notes": ["The plasma frequency is 2.90 eV in the ab plane and 2.76 along c, with a root mean square of 2.85.", "The resistivity times λ is 11.5 × 10⁻¹⁶ Ω m² in the ab plane and 12.4 along c, with a harmonic mean of 11.8.", "The mean plasma frequency is 2.26 eV for the majority spin and 1.74 eV for the minority spin, which add in squares. In these sums the two spins have 0.80 and 0.46 states per eV and atom, with root-mean-square velocities of 1.77 and 1.79 × 10⁵ m/s. With one relaxation time, the current's spin polarisation is 26%, in favour of the majority spin."]}, "run_times": {"this_property": ["r²SCAN single point with band energies, 14 runs (12 atoms, 847 k-points, spin-polarised): from 23 s (bands at 336 k-points) to 92 s (bands at 320 k-points) on 16 vCPUs, summing to 14 min.", "BoltzTraP2, band interpolation and Boltzmann transport, 5 runs (12 atoms): from 6 s (22 bands, 120 irreducible k-points) to 33 s (22 bands, 1,680 irreducible k-points) on 4 vCPUs (AMD EPYC), summing to 73 s.", "Together these used 3.9 vCPU-hours."]}}